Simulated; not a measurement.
{"formula": "VMn5Ga4", "space_group": "P4/mmm", "property": "magnetic ground state among collinear orders", "method": {"name": "r²SCAN", "program": "dft", "known_error": "On metals of V to Ni other than oxides and halides in our tests, it told rightly whether a magnet has a net moment or is an antiferromagnet in 82 of 96, made strong magnets' net moments 14% too large on average, and gave moments to 13 of 22 that have no magnetic order. Its competing phases and elements may have used any of our builds. Put on one zero, their energies agreed within 0.13 meV per atom in nine of ten, but about one magnetic run in fifty ended in another state."}, "notes": ["The moments are spins alone, and a site's is that within a sphere whose radius is about 0.4 of its atom's shortest bond.", "A label such as Mn1 counts that element's sites, in the structure's order.", "Moments that are too large can reverse the polarisation's sign, as they do in iron.", "In our tests r²SCAN made most magnetic metals' net moments too large, a few by over half. A weak moment can be several times too large, and even a large one may not be real.", "r²SCAN's large moments on Mn made several metals' volumes over 5% too large in our tests."], "caution": "Some of these results are doubtful; see the notes after them.", "values": {"magnetic_order": "ferrimagnetic", "kind_of_order_is_decided_in_this_method": false, "net_moment_μB_per_formula_unit": 8.13, "magnetisation_T": 0.66, "site_moments_μB": {"V": -1.83, "Mn1": -3.55, "Mn2": 3.35, "Mn3": 3.55, "Ga1": -0.1}, "spin_polarisation_at_fermi_level_percent": -11, "list_of_orders": [{"order": "the ground state's order (spins opposed in all of the Mn2–V pairs at 2.57 Å, none of the Mn2–Mn2 pairs at 2.86 Å, none of the Mn1–Mn1 pairs at 3.02 Å, none of the Mn2–Mn3 pairs at 3.18 Å and all of the Mn1–Mn3 pairs at 3.24 Å)", "energy_meV_per_magnetic_atom": -23}, {"order": "spins opposed in all of the Mn2–V pairs at 2.57 Å, none of the Mn2–Mn2 pairs at 2.86 Å, none of the Mn1–Mn1 pairs at 3.02 Å, all of the Mn2–Mn3 pairs at 3.18 Å and all of the Mn1–Mn3 pairs at 3.24 Å", "energy_meV_per_magnetic_atom": -2.0}, {"order": "Mn opposed to V (spins opposed in all of the Mn2–V pairs at 2.57 Å, none of the Mn2–Mn2 pairs at 2.86 Å, none of the Mn1–Mn1 pairs at 3.02 Å, none of the Mn2–Mn3 pairs at 3.18 Å and none of the Mn1–Mn3 pairs at 3.24 Å)", "energy_meV_per_magnetic_atom": 0}]}, "structure": {"cell": {"a": 3.015, "c": 15.704}, "sites": [["V", "1a", 0, 0, 0], ["Mn", "1d", 0.5, 0.5, 0.5], ["Mn", "2h", 0.5, 0.5, 0.091], ["Mn", "2h", 0.5, 0.5, 0.2937], ["Ga", "2g", 0, 0, 0.1888], ["Ga", "2g", 0, 0, 0.3949]], "relaxed_in": "r²SCAN", "starting_structure": "a calculated one from the Alexandria database"}, "ground_state": {"method": "r²SCAN", "program": "dft", "energy_above_hull_meV_per_atom": 63}, "notes_on_the_results": {"notes": ["By their coarse meshes of k-points, the list's energies can be several meV off.", "The polarisation is averaged over about 0.1 eV, and is negative since it favours the minority spin.", "The magnetic order is undecided, since the lowest states are too close to rank with confidence. One of them has a net moment of 15.0 μB per formula unit, and the values are for another. Spins are opposed in all of the Mn2–V pairs at 2.57 Å and in none of the Mn2–Mn2 pairs at 2.86 Å.", "This is the lowest state found from 44 collinear starts. The list's distances and energies, per V or Mn atom, are from rougher runs with fewer k-points, on one structure close to the final one. With the two compared states relaxed and with the full k-points, this state lies 3.4 meV per V or Mn atom below the state that parallel spins led to. Some spins of a parallel start turned over by themselves, so there is no relaxed parallel state to compare with. The list leaves out further states, from +40 up."]}}